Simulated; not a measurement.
{"formula": "RbBe2(BO3)F2", "space_group": "R-3c", "property": "orbital make-up of the electronic states", "method": {"name": "r²SCAN, with Löwdin's projections of the states", "program": "our DFT code", "known_error": "In our tests on 61 crystals, our DFT code and VASP agreed within 0.05 eV on a centre and 1 point on a share nine times in ten, but another choice of orbitals often changes a share by 10 to 60% of itself, and typically moves a centre by 0.1 eV, or by 0.3 for an early metal's d and 0.7 for a metal's p."}, "notes": ["Our DFT code projects the states on free atoms' orbitals, made orthogonal by Löwdin's method, and our own script averages over energy, so counts and shares are approximate.", "A shell's centre is the mean energy of the middle 80% of its filled states, over all its element's atoms, and its marks are the means around their 10% and 90% points. Its count includes its share of the bonds, so a formally empty shell has one too.", "What a shell has below the lowest energy that is counted, as in the 2s bands of N, O and F, is left out, so its count can be short.", "Energies are from the valence-band top, and states are counted down to −12 eV, or −17 for Rb 4p. A shell may have gaps between its marks, so its centre is a mean and needn't be a level. Weight in a distant band can pull a mark far out, and the centre too.", "The shares of the highest filled and the lowest empty state are means over any states that are degenerate with them. Those within 0.3 eV can differ, since a flatter band nearby can outweigh that state.", "These states are calculated without spin–orbit coupling, which would split Rb 4p.", "The remaining notes are on the crystal's structure and ground state.", "The gap in r²SCAN is typically 20 to 30% too narrow, by our tests."], "caution": "Some of these results are doubtful; see the notes after them.", "structure": {"cell": {"a": 4.442, "c": 39.535}, "sites": [["Rb", "6b", 0, 0, 0], ["Be", "12c", 0, 0, 0.0976], ["B", "6a", 0, 0, 0.25], ["O", "18e", 0.3087, 0, 0.25], ["F", "12c", 0, 0, 0.1362]], "relaxed_in": "r²SCAN", "starting_structure": "a calculated one from the Open Quantum Materials Database"}, "values": {"filled_shells": {"Rb 4p": {"electrons_per_atom": 6.0, "centre_eV": -7.29, "lower_mark_eV": -7.4, "upper_mark_eV": -7.0}, "B 2p": {"electrons_per_atom": 1.1, "centre_eV": -3.98, "lower_mark_eV": -5.6, "upper_mark_eV": -1.5}, "O 2p": {"electrons_per_atom": 5.0, "centre_eV": -2.61, "lower_mark_eV": -5.9, "upper_mark_eV": -0.3}, "F 2p": {"electrons_per_atom": 5.7, "centre_eV": -1.81, "lower_mark_eV": -3.3, "upper_mark_eV": -0.7}}, "shares_within_0.3_eV_of_the_valence_band_top_percent": {"O 2p": 79, "F 2p": 19, "the rest": 2}, "shares_within_0.3_eV_of_the_conduction_band_bottom_percent": {"O 2p": 1, "F 2p": 1, "the rest": 99}, "shares_of_the_highest_filled_state_percent": {"O 2p": 90, "F 2p": 9, "the rest": 1}, "shares_of_the_lowest_empty_state_percent": {"the rest": 100}}, "ground_state": {"method": "r²SCAN", "program": "our DFT code", "energy_above_hull_meV_per_atom": 0, "magnetic_order": "none"}, "notes_on_the_results": {"notes": ["The highest energy at which Rb 4p holds most of the states is −7.15 eV, and the next band begins 0.65 eV above that.", "The rest of the states lies in shells that aren't named, such as most elements' outer s, or in no orbital, as between the atoms. At the conduction-band bottom it is so large that the named shells are a poor description. Most metals' empty p shells aren't projected on, so their neighbours' counts and shares take in part of that weight."]}, "run_times": {"this_property": ["Our DFT code, r²SCAN single point with density of states (18 atoms, 7×7×7 k-mesh, 15×15×15 k-mesh for the density of states): 24 s on 16 vCPUs (AMD EPYC)."]}}